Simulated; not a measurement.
{"formula": "Ca2RhZrO6", "space_group": "P2_1/c", "property": "electric field gradients and quadrupole couplings", "method": {"name": "r²SCAN", "program": "dft", "known_error": "In our tests on 74 crystals, none a known magnet or with a U, 83 quadrupole couplings lay typically 10% from the measured ones, but small ones can be far off, and in four salts with nearly degenerate d orbitals Fe's Mössbauer splittings were mostly 1.6 to 3 times too large."}, "notes": ["The gradients are for atoms at rest. Vzz is the tensor's principal value of largest size. A coupling is the size of eQVzz/h, for the isotope's tabulated quadrupole moment Q (Stone, IAEA, INDC(NDS)-0833, 2021). A site's number counts its element's sites in the structure's order.", "The gradients are those of the magnetic state, whose order, uneven filling of the orbitals or slight distortion can give a site a gradient or an asymmetry that the structure's symmetry forbids. Where it makes a site's atoms differ, the largest is given. An NQR line leaves out the hyperfine field of that order, which would split it.", "The remaining notes are on the crystal's structure and ground state.", "r²SCAN can choose the wrong magnetic order, or give one to a crystal that really has none."], "caution": "Some of these results are doubtful; see the notes after them.", "structure": {"cell": {"a": 5.493, "b": 5.648, "c": 9.513, "beta": 124.97}, "sites": [["Ca", "4e", 0.2333, 0.0525, 0.7493], ["Rh", "2a", 0, 0, 0], ["Zr", "2d", 0.5, 0, 0.5], ["O", "4e", 0.1444, 0.211, 0.4496], ["O", "4e", 0.2415, 0.7037, 0.4475], ["O", "4e", 0.3389, 0.0298, 0.2427]], "relaxed_in": "r²SCAN", "starting_structure": "a calculated one from the Alexandria database"}, "values": {"sites": {"Ca": {"Vzz_1e21_V_per_m2": -2.08, "asymmetry": 0.23, "isotope": "43Ca", "quadrupole_coupling_size_MHz": 2.05, "highest_NQR_line_MHz": 0.437}, "Rh": {"Vzz_1e21_V_per_m2": -15.5, "asymmetry": 0.17}, "Zr": {"Vzz_1e21_V_per_m2": -3.04, "asymmetry": 0.98, "isotope": "91Zr", "quadrupole_coupling_size_MHz": 12.9, "highest_NQR_line_MHz": 3.43}, "O1": {"Vzz_1e21_V_per_m2": 7.52, "asymmetry": 0.56, "Vzz_axis": "towards a neighbouring Rh", "isotope": "17O", "quadrupole_coupling_size_MHz": 4.66, "highest_NQR_line_MHz": 1.33}, "O2": {"Vzz_1e21_V_per_m2": 7.83, "asymmetry": 0.32, "Vzz_axis": "towards a neighbouring Rh", "isotope": "17O", "quadrupole_coupling_size_MHz": 4.84, "highest_NQR_line_MHz": 1.43}, "O3": {"Vzz_1e21_V_per_m2": 7.22, "asymmetry": 0.28, "Vzz_axis": "towards a neighbouring Rh", "isotope": "17O", "quadrupole_coupling_size_MHz": 4.47, "highest_NQR_line_MHz": 1.32}}}, "ground_state": {"method": "r²SCAN", "program": "dft", "energy_above_hull_meV_per_atom": 34, "magnetic_order": "ferromagnetic"}, "notes_on_the_results": {"notes": ["By Löwdin's projections, O1's p orbital along the axis of Vzz holds 1.53 electrons, and the two across it 1.72 each on average; O2's p orbital along the axis of Vzz holds 1.53 electrons, and the two across it 1.73 each on average; O3's p orbital along the axis of Vzz holds 1.54 electrons, and the two across it 1.72 each on average. These counts move charge from anions to cations, so they compare only between sites with like neighbours, and to about 0.03 electron. In our tests such counts followed large changes of a gradient, but not always those of about 10%.", "Where the asymmetry is near 1, Vzz's sign and axis say little.", "The remaining notes are on the crystal's structure and ground state.", "Without a U, the gap in r²SCAN of a compound with moments on an open d shell can be several times too narrow.", "The ground state leaves out spin–orbit coupling, which is strong on Rh, and can change or remove the moments, and with them the order and any gap."]}, "run_times": {"this_property": ["r²SCAN single point with electric field gradients, 2 runs (20 atoms, spin-polarised): 63 s (378 k-points) and 2.1 min (768 k-points) on 16 vCPUs (AMD EPYC).", "r²SCAN single point (20 atoms, 512 k-points, spin-polarised): 1.7 min on 16 vCPUs (AMD EPYC).", "Together these used 78 vCPU-minutes."]}}